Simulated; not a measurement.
{"formula": "Ba5AlRu2O11", "space_group": "Pnma", "property": "effective masses", "method": {"name": "r²SCAN without spin–orbit coupling or phonons, as the bare bands' conductivity masses, averaged over each edge's carriers at 300 K", "program": "The DFT code and BoltzTraP2 26.3.1"}, "notes": ["A carrier's mass is the harmonic mean over directions.", "The distance to the next band is the least at one k-point, among the states within 0.1 eV of the edge.", "The masses are averaged over magnetic domains.", "The moments are held in their order, which a real crystal may have lost at 300 K. Another order, even of nearly the same energy, can halve or double a heavy mass.", "Values are capped at 50 mₑ. A heavier mass is only rough, and the interpolation's noise can make it far too light.", "The remaining notes are on the crystal's structure and ground state.", "r²SCAN can choose the wrong magnetic order, or give one to a crystal that really has none."], "caution": "Some of these results are doubtful; see the notes after them.", "structure": {"cell": {"a": 18.844, "b": 5.803, "c": 11.041}, "sites": [["Ba", "4c", 0.027, 0.25, 0.1074], ["Ba", "4c", 0.068, 0.25, 0.4697], ["Ba", "4c", 0.2502, 0.25, 0.8718], ["Ba", "4c", 0.327, 0.25, 0.5481], ["Ba", "4c", 0.3616, 0.25, 0.1913], ["Al", "4c", 0.189, 0.25, 0.238], ["Ru", "4c", 0.0676, 0.25, 0.7918], ["Ru", "4c", 0.4349, 0.25, 0.7967], ["O", "4c", 0.1496, 0.25, 0.6892], ["O", "4c", 0.2297, 0.25, 0.0958], ["O", "4c", 0.2498, 0.25, 0.3563], ["O", "4c", 0.406, 0.25, 0.9587], ["O", "4c", 0.4704, 0.25, 0.6232], ["O", "8d", 0.0149, 0.0198, 0.68], ["O", "8d", 0.1001, 0.014, 0.8948], ["O", "8d", 0.1364, 0.0009, 0.2509]], "relaxed_in": "r²SCAN", "starting_structure": "a calculated one from the Materials Project"}, "values": {"electron_mass_mₑ": "over 50", "electron_masses_by_direction_mₑ": {"along c": "over 50", "along b": "over 50", "along a": "over 50"}, "electron_density_of_states_mass_mₑ": 16, "effective_density_of_conduction_states_at_300_K_per_cm3": 1.6e+21, "distance_to_the_next_conduction_band_of_its_spin_eV": 0.0, "hole_mass_mₑ": "over 50", "hole_masses_by_direction_mₑ": {"along b": 23, "along c": "over 50", "along a": "over 50"}, "hole_density_of_states_mass_mₑ": 16, "effective_density_of_valence_states_at_300_K_per_cm3": 1.6e+21, "distance_to_the_next_valence_band_of_its_spin_eV": 0.0}, "ground_state": {"method": "r²SCAN", "program": "dft", "energy_above_hull_meV_per_atom": 0, "magnetic_order": "antiferromagnetic"}, "notes_on_the_results": {"notes": ["Electrons: 170 mₑ along c, 250 along b and 340 along a, with a harmonic mean of 230. Their density-of-states mass, with all bands and valleys, is 16.2 mₑ. At the edge's own wavevector, the next band of its spin lies 0.01 eV higher. Among the states within 0.1 eV of the edge, that vertical distance falls to zero.", "Holes: 22.6 mₑ along b, 900 along c and 7500 along a, with a harmonic mean of 66. Their density-of-states mass, with all bands and valleys, is 15.9 mₑ. Two bands of one spin meet at the edge, to within 5 meV.", "The gap of these bands, 0.66 eV, is well under HSE06's, 1.98, so their edges may be other states than the real ones, or have other shapes.", "The magnetic cell is twice as large as the crystal's primitive cell. That folds the bands, so the next band can be the same one, brought from another wavevector.", "A check of the slopes at some points suggests that the interpolation makes the electrons about 9% too heavy.", "The remaining notes are on the crystal's structure and ground state.", "Without a U, the gap in r²SCAN of a compound with moments on an open d shell can be several times too narrow.", "The ground state leaves out spin–orbit coupling, which is strong on Ru, and can change or remove the moments, and with them the order and any gap."], "on_the_method": {"known_error": "We have no test on magnets or on bands as narrow as its electrons' and holes', whose masses depend strongly on the functional, and whose real carriers often hop as small polarons."}}, "run_times": {"this_property": ["r²SCAN single point with band energies, 9 runs (152 atoms, 18 k-points, spin-polarised): from 2.9 min (bands at 1 k-point) to 55 min (bands at 108 k-points) on 16 vCPUs (Intel Xeon), summing to 3.9 h.", "BoltzTraP2, band interpolation and Boltzmann transport (152 atoms, 48 bands, 43 irreducible k-points): 5 s on 4 vCPUs (AMD EPYC).", "Together these used 63 vCPU-hours."]}}